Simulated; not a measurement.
{"formula": "CsTl2Sc3F12", "space_group": "R-3m", "property": "band gap", "method": {"name": "HSE06, without phonons or spin–orbit coupling, but for the values that name the coupling", "program": "dft", "known_error": "In our tests on ten halides of Tl or Pb, HSE06 without spin–orbit coupling missed the measured gap by 0.3 eV on average, either way."}, "notes": ["HSE06's band edges were sought on its k-mesh, at points where the ground state's bands lie at or near their edges, and where its own levels pointed to a narrower gap. So a place that symmetry doesn't fix is usually taken from those bands, and is only rough.", "The change that spin–orbit coupling makes to the gap is from HSE06 made self-consistent with it.", "In our tests on five halides of Tl or Pb, HSE06's gap with the coupling was 0.4 to 1.0 eV narrower than the measured one.", "Coordinates of k are in the reciprocal axes of the conventional cell."], "values": {"band_gap_eV": 6.47, "gap_type": "indirect", "valence_top_at": "Γ", "conduction_bottom_at": "near k = (0.33, 0.33, 0.16)", "least_direct_gap_eV": 6.69, "least_direct_gap_at": "near k = (0.33, 0.33, 0.16)", "band_gap_with_spin_orbit_eV": 6.19, "gap_type_with_spin_orbit": "direct, or nearly so", "least_direct_gap_with_spin_orbit_eV": 6.19}, "structure": {"cell": {"a": 7.797, "c": 19.421}, "sites": [["Cs", "3a", 0, 0, 0], ["Tl", "6c", 0, 0, 0.3557], ["Sc", "9d", 0.5, 0, 0.5], ["F", "18h", 0.1209, 0.8791, 0.1481], ["F", "18h", 0.1343, 0.8657, 0.734]], "relaxed_in": "r²SCAN", "starting_structure": "a calculated one from the Alexandria database"}, "ground_state": {"method": "r²SCAN", "program": "dft", "energy_above_hull_meV_per_atom": 16, "band_gap_eV": 5.79, "band_gap_with_spin_orbit_eV": 5.46, "magnetic_order": "none"}, "run_times": {"this_property": ["HSE06 single point with band energies, 2 runs (18 atoms, 16 k-points): 10 s (bands at 1 k-point) and 18 s (bands at 3 k-points) on 16 vCPUs (AMD EPYC).", "HSE06+SOC single point with band energies (18 atoms, 16 k-points, bands at 1 k-point): 90 s on 32 vCPUs (Intel Xeon).", "Together these used 55 vCPU-minutes."]}}